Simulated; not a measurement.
{"formula": "BaCu2As2", "space_group": "P4/mmm", "property": "relaxed structure and formation energy", "method": {"name": "r²SCAN", "program": "dft", "known_error": "On compounds other than oxides and halides in our tests, it missed measured formation enthalpies by 0.06 eV per atom and volumes by 1.6% on average. Its competing phases and elements may have used any of our builds. Put on one zero, their energies agreed within 0.13 meV per atom in nine of ten, but about one magnetic run in fifty ended in another state."}, "notes": ["A learned potential took the relaxation's first steps, and DFT finished it. No distortion of lower symmetry was looked for, except any that an order of spins or orbitals brings, so the crystal may be unstable against one.", "The hull is built from a list of measured and predicted phases of these elements, in the same method. Most of those were relaxed by a learned potential and then loosely by DFT, which in a few left the potential's cell as it was.", "In our tests the cohesive energies of 22 transition metals missed by 0.4 eV per atom on average, and a compound carries its elements' errors in proportion.", "The states at the Fermi level are averaged over about 0.1 eV.", "The formation energy is relative to bcc Ba, fcc Cu and black As (not its usual form)."], "structure": {"cell": {"a": 4.014, "c": 6.498}, "sites": [["Ba", "1a", 0, 0, 0], ["Cu", "2e", 0, 0.5, 0.5], ["As", "2h", 0.5, 0.5, 0.2773]], "relaxed_in": "r²SCAN", "before_relaxation": {"source": "a calculated one from the Alexandria database", "space_group": "P4/mmm", "cell": {"a": 4.098, "c": 6.389}, "sites": [["Ba", "1a", 0, 0, 0], ["Cu", "2e", 0, 0.5, 0.5], ["As", "2h", 0.5, 0.5, 0.2716]]}}, "values": {"formation_energy_eV_per_atom": -0.549, "energy_above_hull_meV_per_atom": 74, "cohesive_energy_eV_per_atom": 3.66, "band_gap_eV": 0.0, "states_at_fermi_level_per_eV_per_atom": 0.38, "unenhanced_sommerfeld_coefficient_mJ_per_K2_per_mol_of_atoms": 0.91, "density_g_per_cm3": 6.57, "volume_Å3_per_atom": 20.93, "magnetic_order": "none", "dimensions_of_bonding": 3, "is_polar": false, "nearest_neighbours_Å": {"Cu–As": 2.47, "Ba–As": 3.36}, "neighbours": {"Ba": "8 As at 3.36 Å [BaAs₈ cube]", "Cu": "4 As at 2.47 Å and 4 Cu at 2.84 Å", "As": "4 Cu at 2.47 Å and 4 Ba at 3.36 Å"}, "shortest_distances_of_other_pairs_Å": {"Ba–Cu": 3.82}, "lowest_mixture_of_other_formulas": [{"formula": "Ba2Cu3As4", "space_group": "Ibam", "share_of_atoms": 0.9, "formation_energy_eV_per_atom": -0.692, "structure_is_by_analogy": true}, {"formula": "Cu", "share_of_atoms": 0.1}], "energy_above_that_mixture_meV_per_atom": 74}, "notes_on_the_results": {"notes": ["Through its 8 As, Ba shares faces with 4 Ba, edges with 4 Ba and 8 Cu, and corners with 16 Cu. Through its 4 As, Cu shares edges with 4 Ba and 6 Cu, and corners with 8 Ba.", "Another structure of this formula, one from the Materials Project in space group I4/mmm, lies 66 meV per atom below the crystal. That structure has a formation energy of −0.615 eV per atom and 20.8 Å³ per atom, and is listed with 5 atoms in its primitive cell. On its own mesh of k-points, that structure's gap is zero in r²SCAN. The Materials Project or the COD lists a sample in that space group.", "No lower state came from starting with parallel spins."]}, "run_times": {"relaxation_and_ground_state": ["The learned potential PET-MAD, first guess at the structure, which DFT may not use (5 atoms): 12 s on 4 vCPUs (AMD EPYC).", "r²SCAN single point, 5 runs (5 atoms): from 11 s (96 k-points, spin-polarised) to 20 s (294 k-points, spin-polarised, light settings) on 4 vCPUs (Intel Xeon), summing to 73 s.", "r²SCAN relaxation, 2 runs (5 atoms, 5 steps): 16 s (384 k-points) and 21 s (810 k-points) on 4 vCPUs (Intel Xeon).", "r²SCAN single point with band energies (5 atoms, 392 k-points, bands at 193 k-points): 14 s on 4 vCPUs (Intel Xeon).", "Together these used 9.1 vCPU-minutes."]}}